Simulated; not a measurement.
{"material": "amorphous SiO₂/largely crystalline HfO₂ with an oxide layer of 75% Be and 25% Ge", "family": "dipole layers between amorphous silica and largely crystalline hafnia", "design": {"dopant": "Be", "codopant": "Ge", "share": 25}, "added_cations_1e14_per_cm2": {"Be": 5.44, "Ge": 1.81}, "method": "Learned potentials made this structure. NEP89 quenched the two films, and PET-MAD relaxed them, and then, with every mass set to 25 u, melted the middle of the stack at 5000 K, held it at 3200 K for 4.5 ps, cooled it to 1400 K in 9 ps and then to 100 K, and relaxed it. r²SCAN at 500 eV (PAW, Γ point, dipole correction) then relaxed it for up to 12 steps, towards 0.12 eV/Å. Atoms tagged 0 stayed where the potentials put them, and those tagged 2 moved as one body. The undoped stacks' and crystalline oxides' values were calculated beforehand in the DFT code, with the same PAW files. A threshold shift is the vacuum step of a blank, which is the same stack with a layer of HfO₂, less this stack's.", "check_against_measurements": "This method missed its check: for six elements, differences between mean shifts were 0.32 V off, where 0.25 was allowed and predicting no change gives 0.44. That supports a large change's direction, and not its size. The other quantities are unchecked. No measured shift was compared for Be. No measured shift was compared for Ge.", "limits": "There is no silicon channel, gate metal or fixed charge, and the layer was put at the interface by hand. The potentials have no explicit long-range electrostatics. PET-MAD's energies favour large dipoles more than r²SCAN's do, so it probably exaggerates differences between layers. The slab's free faces can set its gap. The melt's height is fixed by an assumed volume for each oxide, which the added thickness mostly repeats.", "note": "This is one small glass. Its step scatters from glass to glass by 0.6 to 1.2 V, depending on the layer, so only the mean of many is a prediction. A state's shares are as the DFT code divides it among the atoms, and another division would give other shares.", "zero_of_the_shifts": "The blank only adds HfO₂ to HfO₂, which should shift nothing, yet its vacuum step lies 0.26 ± 0.05 V from that of the stack with no layer, for an unknown cause. So the zero of these shifts is unsure by about that much, and those from the blank were mostly more negative than the measured ones.", "threshold_shift_of_all_cells_V": {"mean": 0.095, "standard_error": 0.079, "cells": 124, "mean_from_the_stack_with_no_layer": 0.355}, "r2SCAN": {"vacuum_step_hafnia_less_silica_eV": -1.827, "slab_gap_eV": 4.371, "highest_filled_state_shares": {"Si": 0.03, "O": 0.93, "Hf": 0.0, "Be": 0.04, "Ge": 0.0}, "lowest_empty_state_shares": {"Si": 0.03, "O": 0.54, "Hf": 0.24, "Be": 0.02, "Ge": 0.16}, "threshold_shift_V": -0.105, "largest_force_left_eV_per_angstrom": 0.106, "dopants": {"Be": {"effective_coordination_number": 2.96, "oxygen_bond_angstrom": 1.543, "share_of_its_oxygens_on_Si": 0.53, "share_of_its_oxygens_on_Hf": 0.53}, "Ge": {"effective_coordination_number": 3.96, "oxygen_bond_angstrom": 1.74, "share_of_its_oxygens_on_Si": 0.57, "share_of_its_oxygens_on_Hf": 0.57}}, "Si_O_Si_bridges": 42, "oxygens_on_one_Si": 12, "O_O_bonds": 0}, "structure_from_the_learned_potentials": {"cell_angstrom": [10.5, 10.5, 28.0], "elements": "Si O O O O Si Si O O O Si O Si O O Si Si O Si Si O O O O O O O Si O O Si O O O O O O O Si O Si Si O O Si O Si O O O O Si O O O O Si O O O Si O O Si O O Si O O Si Si Si O Hf Hf O O O O O O O O Hf O Hf O O O O O Hf O Hf O Hf O O O O O Hf Hf O O Hf Hf O O O O O Hf Hf O O O O Hf Hf O O O O Hf Hf O O O O Hf Hf O O Hf Hf O Hf Hf O O O Hf O Be Be Be Ge O O Be O O O Ge O O Be O O O Be", "tags": "000001011011011100101010101100101100001101100101011011011110000110100100221222121111112221212121122121112212111222111122122112111222222112212211111111111111111111", "positions_angstrom": [[2.89, 8.423, 5.796], [7.888, 6.806, 6.144], [8.286, 2.009, 7.123], [9.665, 8.575, 5.648], [4.387, 8.602, 5.221], [7.332, 2.647, 14.216], [6.776, 9.222, 8.678], [2.895, 1.544, 10.072], [10.083, 4.383, 12.544], [8.072, 8.752, 7.814], [1.755, 8.335, 13.811], [0.05, 4.75, 10.04], [1.938, 3.24, 6.863], [7.174, 0.177, 9.187], [8.227, 6.281, 13.483], [9.4, 5.87, 9.876], [1.843, 8.073, 8.337], [3.144, 2.26, 6.384], [7.782, 7.645, 14.256], [1.388, 6.0, 6.338], [6.09, 2.083, 10.561], [4.971, 0.527, 5.631], [3.344, 7.996, 13.887], [1.742, 9.541, 5.439], [8.263, 5.463, 10.991], [8.966, 5.626, 8.333], [9.948, 7.376, 10.278], [8.52, 4.984, 12.543], [0.643, 9.047, 7.796], [0.4, 2.81, 6.559], [10.132, 0.988, 10.236], [2.182, 4.626, 6.1], [5.464, 7.701, 12.181], [7.534, 3.809, 13.069], [7.006, 9.18, 5.386], [5.868, 2.868, 6.075], [1.496, 6.551, 7.87], [10.315, 5.756, 6.04], [0.592, 8.404, 10.861], [6.136, 8.369, 9.875], [8.16, 8.385, 6.22], [7.115, 0.853, 10.627], [7.204, 1.208, 13.569], [10.125, 0.452, 6.168], [8.85, 5.644, 6.709], [0.304, 2.218, 11.038], [0.329, 9.528, 6.258], [1.919, 8.203, 9.926], [4.987, 1.571, 8.135], [0.068, 1.185, 16.946], [1.051, 7.957, 12.364], [9.874, 1.693, 7.14], [0.152, 9.995, 10.715], [4.083, 9.82, 11.11], [2.157, 7.042, 5.361], [6.568, 10.178, 11.669], [5.415, 8.996, 11.207], [4.266, 3.727, 9.671], [7.917, 8.984, 13.44], [5.635, 9.435, 7.551], [4.702, 1.822, 6.542], [6.578, 3.609, 8.437], [3.113, 8.473, 7.413], [0.466, 3.814, 11.278], [8.86, 7.791, 15.478], [1.97, 3.516, 8.448], [2.76, 3.113, 9.847], [10.328, 1.296, 8.625], [8.047, 4.34, 6.245], [5.45, 2.739, 9.206], [7.188, 3.207, 6.967], [5.518, 9.542, 5.938], [3.501, 2.155, 20.952], [0.0, 0.685, 22.345], [1.786, 7.52, 17.361], [6.996, 2.154, 20.956], [5.246, 4.642, 22.721], [5.251, 7.083, 22.772], [6.981, 6.408, 17.203], [5.252, 9.892, 22.718], [10.474, 6.486, 17.277], [4.658, 5.449, 13.85], [7.028, 3.633, 17.308], [3.462, 10.107, 18.679], [0.087, 3.758, 16.91], [0.035, 4.93, 18.611], [10.497, 4.682, 20.764], [10.495, 7.406, 20.959], [0.006, 9.934, 20.76], [8.881, 3.536, 19.036], [1.753, 9.889, 22.715], [5.28, 7.605, 17.464], [3.498, 4.683, 20.766], [3.581, 4.998, 18.571], [10.498, 2.157, 20.958], [7.021, 5.007, 18.706], [1.725, 8.738, 19.034], [3.499, 7.404, 20.962], [8.746, 4.642, 22.72], [8.796, 8.849, 19.106], [7.003, 7.402, 20.953], [1.27, 2.442, 15.961], [8.676, 7.529, 17.571], [1.889, 3.5, 19.05], [1.753, 1.83, 22.768], [3.501, 0.684, 22.343], [5.398, 2.42, 17.323], [8.745, 7.086, 22.779], [5.138, 3.503, 19.066], [4.325, 4.164, 16.705], [8.756, 6.044, 18.988], [3.505, 9.928, 20.761], [6.999, 5.936, 22.348], [8.747, 3.272, 21.247], [5.085, 0.825, 18.597], [6.952, 8.89, 17.241], [2.113, 3.862, 11.233], [3.536, 6.492, 17.036], [6.998, 0.687, 22.347], [8.748, 8.522, 21.244], [5.186, 8.799, 19.122], [1.746, 4.638, 22.72], [8.753, 9.895, 22.712], [3.525, 8.964, 17.074], [8.75, 2.365, 17.277], [1.748, 8.52, 21.244], [10.499, 8.961, 17.02], [8.787, 0.835, 18.76], [1.787, 0.772, 19.018], [5.246, 1.835, 22.774], [5.248, 3.274, 21.246], [5.252, 8.52, 21.245], [1.742, 7.081, 22.774], [6.999, 9.932, 20.763], [10.494, 5.934, 22.35], [6.99, 10.294, 18.61], [7.004, 1.177, 17.06], [1.749, 3.272, 21.244], [3.496, 5.934, 22.351], [1.832, 6.017, 18.818], [8.747, 1.835, 22.774], [7.0, 4.68, 20.765], [0.011, 10.273, 18.591], [2.934, 1.955, 17.085], [2.222, 2.127, 18.478], [1.632, 0.646, 13.458], [3.314, 0.668, 11.253], [4.436, 4.122, 14.942], [6.172, 7.532, 14.835], [8.511, 2.722, 15.298], [10.322, 8.333, 15.597], [5.785, 2.942, 14.957], [1.344, 9.845, 14.082], [1.118, 7.592, 15.132], [4.847, 7.173, 13.706], [2.83, 1.197, 12.649], [5.225, 6.125, 18.94], [2.408, 2.5, 13.347], [2.919, 3.395, 14.518], [1.04, 1.967, 14.057], [8.649, 1.163, 10.91], [7.321, 10.306, 13.122]]}, "structure_after_r2SCAN": {"cell_angstrom": [10.5, 10.5, 28.0], "elements": "Si O O O O Si Si O O O Si O Si O O Si Si O Si Si O O O O O O O Si O O Si O O O O O O O Si O Si Si O O Si O Si O O O O Si O O O O Si O O O Si O O Si O O Si O O Si Si Si O Hf Hf O O O O O O O O Hf O Hf O O O O O Hf O Hf O Hf O O O O O Hf Hf O O Hf Hf O O O O O Hf Hf O O O O Hf Hf O O O O Hf Hf O O O O Hf Hf O O Hf Hf O Hf Hf O O O Hf O Be Be Be Ge O O Be O O O Ge O O Be O O O Be", "tags": "000001011011011100101010101100101100001101100101011011011110000110100100221222121111112221212121122121112212111222111122122112111222222112212211111111111111111111", "positions_angstrom": [[2.89, 8.423, 5.796], [7.888, 6.806, 6.144], [8.286, 2.009, 7.123], [9.665, 8.575, 5.648], [4.387, 8.602, 5.221], [7.538, 2.626, 14.092], [6.776, 9.222, 8.678], [2.879, 1.489, 9.974], [10.151, 4.426, 12.541], [8.072, 8.752, 7.814], [1.98, 8.409, 13.651], [0.174, 4.819, 10.056], [1.938, 3.24, 6.863], [7.169, 0.186, 9.171], [8.264, 6.253, 13.462], [9.47, 5.893, 9.85], [1.843, 8.073, 8.337], [3.144, 2.26, 6.384], [7.966, 7.682, 14.172], [1.388, 6.0, 6.338], [6.085, 2.081, 10.554], [4.971, 0.527, 5.631], [3.509, 7.875, 13.695], [1.742, 9.541, 5.439], [8.337, 5.466, 10.95], [8.966, 5.626, 8.333], [9.971, 7.41, 10.249], [8.58, 4.99, 12.494], [0.643, 9.047, 7.796], [0.4, 2.81, 6.559], [10.142, 1.004, 10.224], [2.182, 4.626, 6.1], [5.672, 7.734, 12.148], [7.612, 3.77, 12.918], [7.006, 9.18, 5.386], [5.868, 2.868, 6.075], [1.496, 6.551, 7.87], [10.315, 5.756, 6.04], [0.609, 8.439, 10.834], [6.184, 8.339, 9.856], [8.16, 8.385, 6.22], [7.134, 0.872, 10.603], [7.41, 1.162, 13.524], [10.125, 0.452, 6.168], [8.85, 5.644, 6.709], [0.31, 2.258, 10.988], [0.329, 9.528, 6.258], [1.94, 8.217, 9.918], [4.987, 1.571, 8.135], [0.41, 1.352, 16.741], [1.089, 8.0, 12.328], [9.874, 1.693, 7.14], [0.159, 10.019, 10.698], [4.151, 9.799, 11.045], [2.157, 7.042, 5.361], [6.618, 10.195, 11.645], [5.496, 9.002, 11.177], [4.26, 3.705, 9.68], [8.114, 8.963, 13.272], [5.635, 9.435, 7.551], [4.702, 1.822, 6.542], [6.578, 3.609, 8.437], [3.113, 8.473, 7.413], [0.505, 3.831, 11.285], [9.118, 7.846, 15.309], [1.97, 3.516, 8.448], [2.768, 3.062, 9.819], [10.328, 1.296, 8.625], [8.047, 4.34, 6.245], [5.455, 2.737, 9.198], [7.188, 3.207, 6.967], [5.518, 9.542, 5.938], [3.844, 2.327, 20.726], [0.343, 0.856, 22.119], [2.117, 7.679, 17.148], [7.34, 2.326, 20.731], [5.589, 4.814, 22.496], [5.595, 7.255, 22.547], [7.316, 6.552, 17.008], [5.596, 10.063, 22.492], [10.79, 6.649, 17.092], [5.114, 5.45, 13.693], [7.353, 3.782, 17.086], [3.784, 10.281, 18.447], [0.402, 3.927, 16.662], [0.36, 5.086, 18.383], [10.841, 4.854, 20.539], [10.838, 7.578, 20.734], [0.349, 10.105, 20.535], [9.226, 3.693, 18.812], [2.096, 10.06, 22.49], [5.61, 7.76, 17.219], [3.841, 4.855, 20.541], [3.906, 5.161, 18.347], [10.842, 2.329, 20.733], [7.335, 5.156, 18.485], [2.054, 8.91, 18.802], [3.842, 7.575, 20.736], [9.09, 4.814, 22.495], [9.122, 9.022, 18.915], [7.346, 7.574, 20.728], [1.582, 2.61, 15.708], [8.991, 7.675, 17.418], [2.227, 3.656, 18.811], [2.096, 2.002, 22.543], [3.844, 0.856, 22.118], [5.722, 2.559, 17.126], [9.088, 7.258, 22.554], [5.488, 3.68, 18.856], [4.599, 4.28, 16.506], [9.079, 6.193, 18.806], [3.848, 10.1, 20.536], [7.342, 6.108, 22.123], [9.09, 3.444, 21.021], [5.408, 0.984, 18.398], [7.296, 9.042, 17.036], [2.174, 3.765, 11.316], [3.857, 6.642, 16.786], [7.341, 0.858, 22.122], [9.091, 8.694, 21.019], [5.517, 8.968, 18.886], [2.089, 4.81, 22.495], [9.096, 10.067, 22.487], [3.845, 9.123, 16.849], [9.073, 2.506, 17.065], [2.091, 8.691, 21.019], [10.745, 9.124, 16.815], [9.115, 0.998, 18.55], [2.111, 0.942, 18.82], [5.59, 2.007, 22.549], [5.591, 3.446, 21.021], [5.595, 8.692, 21.02], [2.086, 7.253, 22.549], [7.342, 10.104, 20.538], [10.837, 6.106, 22.124], [7.313, 10.444, 18.4], [7.33, 1.322, 16.868], [2.093, 3.444, 21.019], [3.839, 6.106, 22.126], [2.167, 6.184, 18.593], [9.09, 2.007, 22.548], [7.343, 4.852, 20.54], [0.334, 10.444, 18.37], [3.233, 2.069, 16.847], [2.52, 2.276, 18.228], [2.033, 0.801, 13.319], [3.469, 0.69, 11.145], [4.699, 4.156, 14.754], [6.346, 7.664, 14.803], [8.778, 2.803, 15.085], [10.558, 8.392, 15.46], [6.001, 2.921, 14.851], [1.786, 9.963, 13.858], [1.367, 7.732, 15.002], [5.068, 7.18, 13.647], [3.195, 1.377, 12.504], [5.541, 6.292, 18.702], [2.622, 2.738, 12.988], [3.15, 3.571, 14.266], [1.308, 2.098, 13.821], [8.66, 1.199, 10.883], [7.493, 10.283, 13.017]]}, "run_times": ["melt and quench of 2 cells with the learned potential PET-MAD, 64 runs (162 atoms): 2,275 to 5,627 s each on 4 vCPUs (AMD EPYC, Intel Xeon).", "r²SCAN relaxation, 128 runs (162 atoms): 109 to 960 s each on 16 vCPUs (AMD EPYC, Intel Xeon).", "HSE06 single point, 4 runs (162 atoms): 334 to 816 s each on 16 vCPUs (AMD EPYC, Intel Xeon)."]}